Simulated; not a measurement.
{"series": "Substitutional Se at the perfect screw dislocation (glide set) in diamond-cubic elements", "what_changes": "the host", "about": "These values are gathered from the members' own records, and the series may have further members that aren't given here. A pair of members is compared in the methods that have both. The methods disagree on it if two put it in opposite orders, each by more than any stated margin, and it's otherwise too close to tell if one is within that margin. Signs are counted likewise. A percentage is null where the mean size is within the margin. Agreement between methods doesn't show that they're right.", "quantities": [{"quantity": "the binding energy at the best place found, with the Fermi level at mid-gap unless a note says otherwise, in eV (positive for attraction)", "methods_and_checks": ["Plane-wave PAW DFT, on periodic arrays of dislocations 1 to 4 nm apart. r²SCAN relaxed the structures, and the other methods are single points. This kind of calculation missed its small check against measurements. In Si, r²SCAN binds neutral O 44% and neutral B 90% more strongly than measured, and neutral Au 53% more weakly, though measurements average over sites. A weaker check of sites, mostly against images of nitride alloys, passed with 9 of 10: in eight cases in GaN, AlN and diamond (four from one experiment) r²SCAN puts the solute on the observed side of the core, as its size alone would, and in GaN it picks the dislocation that gathers more Al, but not the one that gathers more Mg. Binding energies in other hosts, and the charge levels, are unchecked."], "members": [{"member": "Si", "note": "Its charge is +1 at the core and +1 in the perfect crystal. Its record lists doubts.", "r²SCAN": 0.99, "HSE06": 1.04, "dielectric-dependent r²SCAN hybrid": 1.08}, {"member": "Ge", "note": "Its charge is 0 at the core and +1 in the perfect crystal. Its Fermi level is 48% of the way up the gap. In r²SCAN the clean cell would itself take up charge at that Fermi level, so the neutral line isn't the true reference there. Its record lists other doubts.", "r²SCAN": 1.32, "HSE06": 1.37, "dielectric-dependent r²SCAN hybrid": 1.33}], "agreement": {"margin": 0.03, "all methods": {"on_each_member's_sign": {"agree": 2, "disagree": 0}, "on_each_pair's_order": {"agree": 1, "disagree": 0}}, "HSE06 against r²SCAN": {"on_each_member's_sign": {"agree": 2, "disagree": 0}, "on_each_pair's_order": {"agree": 1, "disagree": 0}, "mean_difference": 0.05, "mean_absolute_difference_as_percent_of_the_mean_size": 4.3, "mean_absolute_difference_in_changes_between_members_as_percent_of_their_mean_size": 0.0}, "dielectric-dependent r²SCAN hybrid against r²SCAN": {"on_each_member's_sign": {"agree": 2, "disagree": 0}, "on_each_pair's_order": {"agree": 1, "disagree": 0}, "mean_difference": 0.05, "mean_absolute_difference_as_percent_of_the_mean_size": 4.3, "mean_absolute_difference_in_changes_between_members_as_percent_of_their_mean_size": 24.2}}}]}